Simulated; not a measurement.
{"reaction": "Mo(EtCp)(CO)2(NO) + NH3 → Mo(NH2)(CO)2(NO) + EtCpH", "what": "Exchange of EtCp in dicarbonyl(ethylcyclopentadienyl)(nitrosyl)molybdenum with NH3, in the gas", "ligands": {"EtCp": "ethylcyclopentadienyl", "CO": "carbonyl", "NO": "nitrosyl", "NH2": "amido"}, "about": "Each species is calculated as one uncharged molecule in vacuum, in its lowest form found, whatever its form in a real solid, liquid or vapour. Molecules are chosen to fill series, and some have never been made.", "method": {"program": "The DFT code, in Gaussian basis sets, with all electrons and scalar relativity (X2C).", "structures": "Shapes, conformers and spins were searched with the learned potential OrbMol-v2. The lowest few of each spin were then relaxed in PBE0-D3(BJ), which also gave the harmonic vibrations. That used x2c-TZVPPall on C and H, and the energies' basis on other atoms.", "energies": "Single points on those structures, each with a search for lower electronic states, in x2c-TZVPPall (quadruple zeta from K on) with added diffuse functions, and with no counterpoise correction. Open shells are unrestricted, and so is a singlet where that lowers it. Each species has the spin that is lowest in ωB97M-V, which is the main method. ωB97M(2) is a double hybrid. Its second-order term can fail badly for a partly filled d shell, above all in the first row.", "CCSD(T)": "On restricted Hartree–Fock orbitals, in x2c-TZVPPall, plus MP2's change on going to x2c-QZVPPall with added diffuse functions. Hf to Hg instead have cc-pwCVTZ-PP and cc-pwCVQZ-PP, with core potentials. The valence is correlated, with any shells just under it, and the rest is frozen. It isn't extrapolated to a complete basis.", "thermal_terms": "An ideal gas at 1 bar, of rigid rotors with PBE0-D3(BJ)'s unscaled harmonic vibrations. The entropy of modes under about 100 cm⁻¹ is damped by Grimme's formula. Only one conformer counts, so entropies and free energies of floppy molecules are rough. All the methods share these terms, and the spin–orbit shift.", "charges_and_bond_orders": "Intrinsic charges and spin populations come from the DFT code's own form of intrinsic atomic orbitals, and bond orders are Wiberg–Mayer indices in similar orbitals.", "spin_orbit_coupling": "Its shift is that of self-consistent two-component PBE0, in a triple-zeta basis with spin–orbit core potentials on heavy atoms. A light degenerate radical has its first-order lowering instead, and a free F, Cl or Br atom has its hydride's shift plus that lowering (an atom's from the DFT code's built-in PBE atom)."}, "check_against_measurements": "This reaction counts as unchecked, as the check had too few cases like it. On 30 measured exchange enthalpies (nearly all the mean, per ligand, of replacing all of a centre's halides, methyls or hydrides with HF or water), ωB97M-V is off by a mean of 5 kJ/mol (11%), and passes the marks that were set beforehand.", "check_of_the_search": "Of 139 random reactions that were searched again, with 2.5 times the effort and other random starts, 0 of 263 species and 2 of 32 saddles came out over 4 kJ/mol lower. The largest fall in a barrier was 41 kJ/mol (13%). The reaction enthalpies moved by a mean of 0.1 kJ/mol (0.04%). That leaves out 1 whose repeat hadn't ended.", "products_less_reactants": {"enthalpy_at_298_K_kJ_per_mol": {"ωB97M-V": 214.6, "PBE0-D3(BJ)": 204.4, "r²SCAN-D4": 194.5, "ωB97M(2)": 235.5, "CCSD(T)": 219.2}, "agreement": "The 5 values agree on its sign. They span 41 kJ/mol, or 19% of ωB97M-V's.", "its_parts_kJ_per_mol": {"ωB97M-V electronic energy": 220.9, "spin–orbit shift": -0.1, "PBE0-D3(BJ) zero-point energy": -4.3, "heating to 298 K": -1.9}, "PBE0-D3(BJ)_entropy_at_298_K_J_per_mol_K": 56, "ωB97M-V_Gibbs_energy_at_1_bar_kJ_per_mol": {"298 K": 198, "500 K": 185, "700 K": 172}, "D3(BJ)_dispersion's_part_of_PBE0's_value_kJ_per_mol": 14.3}, "barrier": {"path": "One step, in the reactant's spin, in which one molecule of the co-reactant binds to the centre, and passes a hydrogen to the leaving ligand's donor atom. No other mechanism was searched, and one may be faster. Any complex of the two reactants isn't calculated here. Where a Lewis acid meets a base such as NH3 or H2O, the barrier from their complex can be higher by 100 kJ/mol or more.", "search": "It's the lowest found in 24 tries with the learned potential OrbMol-v2, refined in PBE0-D3(BJ). It was followed downhill to both sides in PBE0-D3(BJ) too.", "check_against_measurements": "This kind of step is unchecked, as the check had no such case. A check on 9 measured activation energies (of β-hydride elimination from alkyls of B, Al and Ga, and of the decay of SiH4, Si2H6 and GeH4) missed its marks, as only 5 gave a saddle in PBE0. With ωB97M-V added for such saddles, 9 of the same cases give one, and ωB97M-V is off by a mean of 10 kJ/mol (6.3%), and most on Si2H6, whose saddle lies under its products. Its changes between like molecules are 83% off, and too few are clear for a verdict.", "notes": ["In enthalpy the saddle lies below the separate products, so parting those takes more than this barrier."], "from_the_separate_reactants_to_the_saddle_without_tunnelling": {"enthalpy_at_298_K_kJ_per_mol": {"ωB97M-V": 179.7, "PBE0-D3(BJ)": 156.0, "r²SCAN-D4": 146.1, "ωB97M(2)": 178.8, "CCSD(T)": 175.4}, "agreement": "The 5 values agree on its sign. They span 34 kJ/mol, or 19% of ωB97M-V's.", "its_parts_kJ_per_mol": {"ωB97M-V electronic energy": 188.6, "spin–orbit shift": 0.0, "PBE0-D3(BJ) zero-point energy": -5.1, "heating to 298 K": -3.7}, "PBE0-D3(BJ)_entropy_at_298_K_J_per_mol_K": -150, "ωB97M-V_Gibbs_energy_at_1_bar_kJ_per_mol": {"298 K": 225, "500 K": 256, "700 K": 287}, "D3(BJ)_dispersion's_part_of_PBE0's_value_kJ_per_mol": -15.8}, "saddle_in_PBE0-D3(BJ)": {"imaginary_wavenumber_cm⁻¹": 548, "breaking": [{"bond": "N–H", "length_Å": 1.575, "order": 0.25}, {"bond": "Mo–C", "length_Å": 3.112, "order": 0.0}], "forming": [{"bond": "C–H", "length_Å": 1.2, "order": 0.62}, {"bond": "Mo–N", "length_Å": 2.172, "order": 0.49}], "moving_hydrogen's_intrinsic_charge_e": 0.23, "centre's_intrinsic_charge_e": 0.68, "atoms_Å": "Mo 0.000 0.000 0.000; C -2.903 -0.810 0.776; C -3.025 -0.210 -0.555; C -3.950 0.914 -0.852; C -3.829 1.499 -2.246; C -2.099 -0.778 -1.398; C -1.401 -1.837 -0.688; C -1.837 -1.819 0.622; H -3.812 -1.099 1.302; H -4.976 0.569 -0.675; H -3.782 1.694 -0.099; H -2.824 1.888 -2.424; H -4.533 2.319 -2.385; H -4.037 0.749 -3.011; H -1.963 -0.539 -2.443; H -0.774 -2.587 -1.145; H -1.541 -2.525 1.385; C 0.822 1.778 -0.298; O 1.324 2.789 -0.470; C 0.853 -0.598 -1.716; O 1.393 -0.892 -2.681; N 1.477 -0.507 0.829; O 2.436 -0.883 1.373; N -1.083 0.904 1.651; H -2.404 0.084 1.402; H -0.792 0.545 2.555; H -1.036 1.913 1.741"}}, "rates": {"method": "Transition-state theory for this one path, with no tunnelling or recrossing, for a free precursor molecule in 100 Pa of the co-reactant. It's capped where the step or its reverse would outrun the collisions of hard spheres 5 Å across. Where the two bind by over about 90 kJ/mol, most of the precursor can be held as their complex, and reacts more slowly than this. It's the forward rate alone, in the high-pressure limit, so a small molecule at a reactor's pressure can be far slower, and a surface far faster. The rates aren't checked against measurements, and an error of 10 kJ/mol changes one 8-fold at 300 °C. The methods share their entropies, whose error can be tenfold too, and isn't in the spread.", "200 °C": {"log10_of_the_rate_per_s": {"ωB97M-V": -17.8, "PBE0-D3(BJ)": -15.2, "r²SCAN-D4": -14.1, "ωB97M(2)": -17.7, "CCSD(T)": -17.3}, "spread_across_methods_in_powers_of_ten": 3.7, "in_ωB97M-V": {"set_by": "the saddle", "ΔH_kJ_per_mol": 180, "log10_of_the_prefactor_of_exp(−ΔH/RT)_per_s": 2.1}}, "300 °C": {"log10_of_the_rate_per_s": {"ωB97M-V": -14.3, "PBE0-D3(BJ)": -12.1, "r²SCAN-D4": -11.2, "ωB97M(2)": -14.2, "CCSD(T)": -13.9}, "spread_across_methods_in_powers_of_ten": 3.1, "in_ωB97M-V": {"set_by": "the saddle", "ΔH_kJ_per_mol": 181, "log10_of_the_prefactor_of_exp(−ΔH/RT)_per_s": 2.2}}, "400 °C": {"log10_of_the_rate_per_s": {"ωB97M-V": -11.8, "PBE0-D3(BJ)": -10.0, "r²SCAN-D4": -9.2, "ωB97M(2)": -11.7, "CCSD(T)": -11.5}, "spread_across_methods_in_powers_of_ten": 2.6, "in_ωB97M-V": {"set_by": "the saddle", "ΔH_kJ_per_mol": 182, "log10_of_the_prefactor_of_exp(−ΔH/RT)_per_s": 2.3}}}, "species": [{"species": "Mo(EtCp)(CO)2(NO)", "name": "dicarbonyl(ethylcyclopentadienyl)(nitrosyl)molybdenum", "formula": "C9H9MoNO3", "spin": "singlet", "spins_tried": ["singlet", "triplet", "quintet"], "starts_relaxed": {"by the learned potential": 46, "by DFT, until clearly higher": 10}, "in_PBE0-D3(BJ)": {"bonds_to_the_centre": [{"ligand": "EtCp", "count": 1, "binds": "by 5 of its 5 possible donor atoms", "distances_Å": {"Mo–C": [2.351, 2.352, 2.361, 2.366, 2.375]}, "sum_of_those_bonds'_orders": 1.09, "ligand's_intrinsic_charge_e": -0.3}, {"ligand": "CO", "count": 2, "distances_Å": {"Mo–C": 1.974}, "bond_order": 1.02, "relaxed_force_constant_N_per_m": 275, "ligand's_intrinsic_charge_e": -0.08}, {"ligand": "NO", "count": 1, "distances_Å": {"Mo–N": 1.801}, "bond_order": 1.5, "relaxed_force_constant_N_per_m": 520, "ligand's_intrinsic_charge_e": -0.15}], "angles_degrees": {"C–Mo–C": [88], "C–Mo–EtCp": [121, 122], "C–Mo–N": [91], "EtCp–Mo–N": [131]}, "centre's_charge_e": {"intrinsic": 0.6, "Bader": 1.44}, "dipole_moment_D": 4.1, "highest_filled_level_eV": -6.31, "orbital_gap_eV": 4.57, "zero_point_energy_kJ_per_mol": 437.1, "entropy_at_298_K_J_per_mol_K": 500, "strongest_harmonic_infrared_bands_[cm⁻¹,km/mol]": [[484, 62], [826, 54], [1827, 1339], [2044, 1158], [2110, 748]], "atoms_Å": "Mo 0.000 0.000 0.000; C -2.158 -0.231 0.941; C -2.334 0.088 -0.428; C -3.069 1.262 -0.995; C -3.085 2.491 -0.104; C -1.778 -0.986 -1.183; C -1.274 -1.957 -0.276; C -1.509 -1.492 1.035; H -2.470 0.378 1.775; H -2.642 1.510 -1.969; H -4.099 0.943 -1.192; H -3.575 2.289 0.850; H -3.628 3.305 -0.585; H -2.071 2.837 0.105; H -1.776 -1.060 -2.260; H -0.803 -2.890 -0.544; H -1.240 -2.001 1.948; C 0.312 1.632 -1.066; O 0.447 2.586 -1.684; C 1.588 -0.803 -0.864; O 2.495 -1.295 -1.357; N 1.005 0.637 1.351; O 1.613 1.035 2.258"}}, {"species": "NH3", "name": "ammonia", "formula": "H3N", "smiles": "N", "spin": "singlet"}, {"species": "Mo(NH2)(CO)2(NO)", "name": "amidodicarbonyl(nitrosyl)molybdenum", "formula": "C2H2MoN2O3", "spin": "singlet", "spins_tried": ["singlet", "triplet", "quintet"], "starts_relaxed": {"by the learned potential": 38, "by DFT, until clearly higher": 6}, "in_PBE0-D3(BJ)": {"bonds_to_the_centre": [{"ligand": "NH2", "count": 1, "distances_Å": {"Mo–N": 1.988}, "bond_order": 0.8, "relaxed_force_constant_N_per_m": 315, "ligand's_intrinsic_charge_e": -0.42}, {"ligand": "CO", "count": 1, "distances_Å": {"Mo–C": 1.972}, "bond_order": 1.03, "relaxed_force_constant_N_per_m": 256, "ligand's_intrinsic_charge_e": -0.07}, {"ligand": "CO", "count": 1, "distances_Å": {"Mo–C": 1.931}, "bond_order": 1.2, "relaxed_force_constant_N_per_m": 321, "ligand's_intrinsic_charge_e": -0.03}, {"ligand": "NO", "count": 1, "distances_Å": {"Mo–N": 1.802}, "bond_order": 1.47, "relaxed_force_constant_N_per_m": 482, "ligand's_intrinsic_charge_e": -0.17}], "angles_degrees": {"C–Mo–C": [86], "C–Mo–N": [87, 88, 108, 128], "N–Mo–N": [141]}, "centre's_charge_e": {"intrinsic": 0.69, "Bader": 1.58}, "dipole_moment_D": 3.15, "highest_filled_level_eV": -6.79, "orbital_gap_eV": 4.34, "zero_point_energy_kJ_per_mol": 131.0, "entropy_at_298_K_J_per_mol_K": 409, "strongest_harmonic_infrared_bands_[cm⁻¹,km/mol]": [[546, 81], [625, 63], [1826, 1339], [2044, 1209], [2122, 567]], "atoms_Å": "Mo 0.000 0.000 0.000; N 0.937 -0.957 -1.468; H 0.639 -1.856 -1.831; H 1.757 -0.677 -1.988; C -1.608 1.134 -0.130; O -2.533 1.799 -0.225; C 0.974 1.630 0.348; O 1.546 2.598 0.569; N -0.282 -0.109 1.777; O -0.401 -0.287 2.919"}}, {"species": "EtCpH", "name": "1-ethylcyclopentadiene", "formula": "C7H10", "smiles": "CCC1=CC=CC1", "spin": "singlet"}], "run_times": ["search over shapes, conformers and spins, with the learned potential OrbMol-v2, 4 runs (4 to 23 atoms): 11 to 284 s each on 4 vCPUs (AMD EPYC).", "PBE0-D3(BJ) relaxations and vibrations, in the DFT code (23 atoms): 1,857 s on 16 vCPUs (AMD EPYC).", "single points in four functionals, with PBE0's charges and bond orders, in the DFT code, 2 runs (23 to 27 atoms): 168 to 197 s each on 16 vCPUs (AMD EPYC).", "PBE0-D3(BJ) relaxations and vibrations, in the DFT code, 2 runs (4 to 10 atoms): 7 to 1,106 s each on 4 vCPUs (AMD EPYC).", "single points in four functionals, with PBE0's charges and bond orders, in the DFT code, 2 runs (4 to 10 atoms): 15 to 167 s each on 4 vCPUs (AMD EPYC).", "PBE0-D3(BJ) relaxations and vibrations, in the DFT code (17 atoms): 26 s on 8 vCPUs (AMD EPYC).", "single points in four functionals, with PBE0's charges and bond orders, in the DFT code (17 atoms): 40 s on 8 vCPUs (AMD EPYC).", "PBE0 single points without and with spin–orbit coupling, in the DFT code, 2 runs (23 to 27 atoms): 33 to 34 s each on 8 vCPUs (AMD EPYC, Intel Xeon).", "CCSD(T) in a triple-zeta basis, and MP2 in a quadruple-zeta one, in the DFT code, 2 runs (23 to 27 atoms): 57 to 97 s each on one H200.", "PBE0 single points without and with spin–orbit coupling, in the DFT code, 3 runs (4 to 17 atoms): 3 to 10 s each on 4 vCPUs (AMD EPYC).", "CCSD(T) in a triple-zeta basis, and MP2 in a quadruple-zeta one, in the DFT code (4 atoms): 3 s on 4 vCPUs (AMD EPYC).", "CCSD(T) in a triple-zeta basis, and MP2 in a quadruple-zeta one, in the DFT code, 2 runs (10 to 17 atoms): 94 to 98 s each on 16 vCPUs (AMD EPYC).", "search for the saddle point, with the learned potential OrbMol-v2 (27 atoms): 758 s on 4 vCPUs (AMD EPYC).", "PBE0-D3(BJ) saddle search and vibrations, in the DFT code (27 atoms): 659 s on 16 vCPUs (AMD EPYC)."]}